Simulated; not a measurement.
{"formula": "Sc4MgIr2Ga", "space_group": "R-3m", "property": "plasma frequency and Fermi velocity", "method": {"name": "r²SCAN", "program": "The DFT code and BoltzTraP2 26.3.1", "known_error": "In our tests on 28 metals, its plasma frequencies missed the measured ones by 13% in the median and were mostly too high, most of all in the magnets Fe and FeSn, at 1.7 and 2.6 times the measured."}, "notes": ["BoltzTraP2 interpolated the bands from 144 irreducible k-points. The sums over the Fermi surface are at 300 K, without spin–orbit coupling. The plasma frequency is Drude's, unscreened. All electrons are taken to have one mean free path λ, which isn't calculated. Correlations that make electrons heavier are left out."], "values": {"plasma_frequency_eV": 2.97, "rms_fermi_velocity_1e5_m_per_s": 3.43, "resistivity_times_mean_free_path_1e-16_ohm_m2": 20.4, "lowest_plasma_frequency_eV": 2.49, "highest_plasma_frequency_eV": 3.19, "resistivity_times_mean_free_path_along_best_axis_1e-16_ohm_m2": 18.3, "resistivity_times_mean_free_path_along_worst_axis_1e-16_ohm_m2": 26.3}, "structure": {"cell": {"a": 4.661, "c": 22.98}, "sites": [["Sc", "6c", 0, 0, 0.1269], ["Sc", "6c", 0, 0, 0.3772], ["Mg", "3a", 0, 0, 0], ["Ir", "6c", 0, 0, 0.2526], ["Ga", "3b", 0, 0, 0.5]], "relaxed_in": "r²SCAN", "starting_structure": "a calculated one from the Alexandria database"}, "ground_state": {"method": "r²SCAN", "program": "dft", "energy_above_hull_meV_per_atom": 49, "magnetic_order": "none"}, "notes_on_the_results": {"notes": ["The plasma frequency is 3.19 eV in the ab plane and 2.49 along c, with a root mean square of 2.97. On their own k-mesh, these sums have 0.52 states per eV and atom at the Fermi level.", "The resistivity times λ is 18.3 × 10⁻¹⁶ Ω m² in the ab plane and 26.3 along c, with a harmonic mean of 20.4."]}, "run_times": {"this_property": ["r²SCAN single point with band energies, 2 runs (8 atoms, 338 k-points): 12 s (bands at 58 k-points) and 16 s (bands at 144 k-points) on 4 vCPUs (AMD EPYC).", "r²SCAN single point with band energies (8 atoms, 338 k-points, bands at 320 k-points): 12 s on 16 vCPUs (AMD EPYC).", "BoltzTraP2, band interpolation and Boltzmann transport, 2 runs (8 atoms, 5 bands): 3 s (144 irreducible k-points) and 6 s (58 irreducible k-points) on 4 vCPUs (Intel Xeon).", "Together these used 5.7 vCPU-minutes."]}}